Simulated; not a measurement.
{"formula": "Ga7AlAs8", "space_group": "F-43m", "property": "doping limits", "method": {"name": "r²SCAN supercells of the charged native defects, at one k-point, corrected for their size, and set against HSE06's band edges, with the energies of some that come near setting a limit from a larger supercell of 128 atoms", "program": "VASP 6.6.1, with our DFT code for the band edges and the permittivity, and pydefect 0.10.1 for the correction", "known_error": "Where two crystals' limits differed by 0.75 eV or more, the one with the lower value had reached the higher measured carrier density in 26 of 26 p-type pairs, mostly against three oxides, and 36 of 47 n-type ones, and in wide gaps the limits can be too hopeful by 0.7 eV or more."}, "notes": ["The limits are from vacancies of Ga, Al and As; interstitial Ga, Al and As; the antisites As on Ga, As on Al, Ga on As, Ga on Al and Al on As. Net charges are in brackets, with any spin. With its electrons paired, each is taken at its usual charges, or, if it has none, at growing charges of both signs, up to one that is too great for it, and beyond 4 only as far as its ions' full charges lead. Unpaired electrons are tried where one of those states has a level for them. A listed state needn't be the defect's stable one anywhere in the gap, and at a high charge may include carriers that the host traps beside it. The supercell has 64 atoms, and its images lie 11.3 Å apart. There, at one mean-value k-point, away from Γ, VASP relaxed 106 defect structures with PBEsol, and then, with r²SCAN, each defect's best at each charge that it held. A relaxation stops, often at its first step in the second functional, once it is predicted to gain under 4 meV more in the first or 8 meV in the second, and that gain is counted. One that runs out of steps may have up to 50 meV left. The size correction (after Kumagai and Oba) uses a static permittivity of 13.1.", "A limit is the Fermi level at which the first of these native defects costs nothing, and says nothing of whether a dopant dissolves or is shallow."], "values": {"host_band_gap_eV": 1.46, "p_type_limit_above_valence_band_eV": -0.66, "n_type_limit_below_conduction_band_eV": -0.31, "growth_for_these_limits": "the best for each doping"}, "structure": {"cell": {"a": 11.337}, "sites": [["Ga", "4a", 0, 0, 0], ["Ga", "24g", 0.0002, 0.25, 0.25], ["Al", "4b", 0.5, 0.5, 0.5], ["As", "16e", 0.3751, 0.3751, 0.3751], ["As", "16e", 0.875, 0.875, 0.875]], "relaxed_in": "r²SCAN", "starting_structure": "an ordered model of a disordered alloy, made by putting other elements into a structure from the Materials Project or the Crystallography Open Database and relaxing it with the learned potential PET-OMat"}, "ground_state": {"method": "r²SCAN", "program": "our DFT code", "energy_above_hull_meV_per_atom": 1, "magnetic_order": "none"}, "notes_on_the_results": {"notes": ["Aligned by the mean electrostatic potential, HSE06's valence-band top lies 0.17 eV below r²SCAN's, and its conduction-band bottom 0.23 eV above r²SCAN's, whose gap is 1.06 eV with the supercell's settings. The chemical potentials are bounded by the crystal's competing phases, calculated in our DFT code with r²SCAN at 0 K. Any lower form of its own formula is ignored. These energies put the crystal 1 meV per atom above its competing phases of other formulas, which is within the functional's error, so it is taken as level with them, which narrows the chemical potentials' range or fixes them.", "With r²SCAN, VASP also relaxed the defects that come within 0.2 eV of setting a limit in a larger supercell, of 128 atoms whose images lie 16.0 Å apart, and corrected them likewise. That changed their energies by +0.05 eV for interstitial Al (3+), +0.03 eV for As on Al (2+), +0.02 eV for As on Ga (2+), +0.04 eV for the As vacancy (3+), +0.01 eV for the Al vacancy (3−), +0.06 eV for Ga on As (2−), +0.01 eV for the Ga vacancy (3−) and +0.38 eV for the As vacancy (3−). The results include those changes, while the structures and the other defects' energies are the first cell's. The first cell alone gave a p-type limit of −0.65 eV and an n-type limit of −0.30 eV. In our tests, doubling the cell once more moved such defects' pinning levels by 0.03 eV on average, either way, and by 0.16 at most.", "p-type limit: −0.66 eV, counted from the valence-band top into the gap, and so inside the band. Only with the Fermi level there would interstitial Al (3+), As on Al (2+) and As on Ga (2+) cost nothing. This is with chemical potentials, counted from the elements at 0 K, of −0.43 eV for Ga, −0.78 eV for Al and −0.47 eV for As, in equilibrium with solid AlAs from the Materials Project and solid GaAs from the Materials Project.", "In that growth, with the Fermi level at the valence-band top, the formation energies, in the order in which the donors would pin it, are 1.99 eV for interstitial Al (3+), 1.32 eV for As on Al (2+), 1.33 eV for As on Ga (2+), 2.45 eV for the As vacancy (3+), 2.72 eV for interstitial Ga (3+), 2.40 eV for interstitial Al (2+, spin 1/2), 2.49 eV for interstitial Ga (2+, spin 1/2), 3.75 eV for interstitial As (3+), 2.50 eV for the As vacancy (2+, spin 1/2), 1.66 eV for As on Ga (+, spin 1/2), 1.68 eV for As on Al (+, spin 1/2), 3.72 eV for interstitial As (2+, spin 1/2), 2.32 eV for interstitial Ga (+), 2.44 eV for the As vacancy (+) and 3.47 eV for interstitial As (+). Where a defect costs more at a greater charge, by these energies it never takes that charge with the Fermi level in the gap. Interstitial Al (3+) has 4 As at 2.46 to 2.50 Å, 5 Ga at 2.94 to 2.98 Å and 1 Al at 2.98 Å.", "n-type limit: −0.31 eV, counted from the conduction-band bottom into the gap, and so inside the band. Only with the Fermi level there would the Al vacancy (3−) and Ga on As (2−) cost nothing. This is with chemical potentials, counted from the elements at 0 K, of −0.28 eV for Ga, −0.62 eV for Al and −0.63 eV for As, in equilibrium with solid AlAs from the Materials Project and solid GaAs from the Materials Project.", "In that growth, with the Fermi level at the conduction-band bottom, the formation energies, in the order in which the acceptors would pin it, are 0.94 eV for the Al vacancy (3−), 0.62 eV for Ga on As (2−), 0.96 eV for the Ga vacancy (3−), 1.83 eV for the As vacancy (3−), 1.44 eV for Al on As (2−), 1.65 eV for the Ga vacancy (2−, spin 1/2), 1.66 eV for the Al vacancy (2−, spin 1/2), 1.93 eV for the As vacancy (2−, spin 1/2), 1.12 eV for Ga on As (−, spin 1/2), 1.96 eV for Al on As (−, spin 1/2), 6.34 eV for interstitial As (3−), 2.52 eV for the As vacancy (−), 5.78 eV for interstitial As (2−, spin 1/2) and 3.53 eV for interstitial As (−). Where a defect costs more at a greater charge, by these energies it never takes that charge with the Fermi level in the gap. Around the Al vacancy (3−), its 4 nearest As (at first 2.45 Å away) move about 0.25 Å inwards.", "Ga on Al (2−) and Ga on Al (−) are left out, since each doesn't hold that charge here, and gives electrons to the conduction band or to distant atoms. Whether a defect holds a charge was tested only in PBEsol or r²SCAN, so a state that is left out might be held with the Fermi level between r²SCAN's band edge and HSE06's. The n-type limit lies beyond r²SCAN's own band edge, so such a state could pin the Fermi level sooner. A hole or an electron in a wide orbital that is made of a band's own states is taken to move with that band's edge from r²SCAN to HSE06. The formation energies above include that change, which is 0.34 eV for interstitial Ga (3+), 0.17 eV for interstitial Ga (2+, spin 1/2), 0.17 eV for the Ga vacancy (2−, spin 1/2) and 0.17 eV for the Al vacancy (2−, spin 1/2).", "The remaining notes are on the crystal's structure and ground state.", "At its size, the gap in r²SCAN is typically 20 to 40% too narrow, by our tests, and can be under half the real one."]}, "run_times": {"this_property": ["Our DFT code, r²SCAN single point (16 atoms, 3×3×3 k-mesh): 10 s on 4 vCPUs (AMD EPYC).", "Our DFT code, HSE06 single point (16 atoms, 4×4×4 k-mesh): 46 s on 16 vCPUs (AMD EPYC).", "Our DFT code, r²SCAN single point with band energies (16 atoms, 4×4×4 k-mesh, bands at 4 k-points): 15 s on 4 vCPUs (AMD EPYC).", "Our DFT code, r²SCAN DFPT Γ-point phonons, permittivity and Born charges with their ground state (16 atoms, 4×4×4 k-mesh, 7×7×7 k-mesh for the density and further k-points of its own for the field's response): 89 s on 16 vCPUs (AMD EPYC).", "pydefect, finite-size charge corrections, 143 runs: 1 to 4 s each on 4 vCPUs, summing to 5.1 min.", "Its runs, timed or not, include those on the perfect crystal, and any on an element, but not those behind its hull of competing phases."]}}